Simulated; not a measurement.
{"formula": "Li2BaMg2Si2", "space_group": "R-3m", "property": "band gap", "method": {"name": "HSE06, without phonons or spin–orbit coupling", "program": "dft", "known_error": "In our tests HSE06 closed several narrow gaps, of up to 0.3 eV, and an optical one of 0.75 eV. A zero can also be false where the real crystal has a lower symmetry."}, "caution": "The crystal's structure or ground state is in some doubt; see the notes after the results.", "values": {"band_gap_eV": 0.0}, "structure": {"cell": {"a": 4.567, "c": 26.178}, "sites": [["Li", "6c", 0, 0, 0.4303], ["Ba", "3a", 0, 0, 0], ["Mg", "6c", 0, 0, 0.1357], ["Si", "6c", 0, 0, 0.2413]], "relaxed_in": "r²SCAN", "starting_structure": "a measured one from the Crystallography Open Database"}, "ground_state": {"method": "r²SCAN", "program": "dft", "energy_above_hull_meV_per_atom": 0, "band_gap_eV": 0.0, "magnetic_order": "none"}, "notes_on_the_results": {"notes": ["The bands touch, cross or nearly do, so any gap is under 0.05 eV.", "The band edges aren't followed once the gap has closed, so how far the bands overlap or have crossed is unknown.", "The remaining notes are on the crystal's structure and ground state.", "The ground state's bands, in r²SCAN, touch or overlap only slightly, and that functional can close a real gap."]}, "run_times": {"this_property": ["HSE06 single point with band energies (7 atoms, 100 k-points, bands at 1 k-point): 25 s on 16 vCPUs (AMD EPYC)."]}}